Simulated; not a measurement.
{"formula": "K3PuNb2O9", "space_group": "P-3m1", "property": "relaxed structure and formation energy", "method": {"name": "r²SCAN+U (U = 1 eV on Pu)", "program": "dft", "known_error": "On 18 oxides and halides of Np and Pu in our tests, each left out of the fit of its elements' energies, it missed measured formation enthalpies by 0.04 eV per atom on average, but, partly against estimated enthalpies, it put some halides 0.05 to 0.27 too low."}, "notes": ["A learned potential took the relaxation's first steps, and DFT finished it. No distortion of lower symmetry was looked for, except any that an order of spins or orbitals brings, so the crystal may be unstable against one.", "The values with spin–orbit coupling rest on a further run, with no atom moved and the spins started along c. All the others leave it out.", "The hull is built from a list of measured and predicted phases of these elements, in the same method. Most of those were relaxed by a learned potential and then loosely by DFT, which in a few left the potential's cell as it was.", "The energies of the metals with a U, and of O₂, F₂ and Cl₂, each have a shift that is fitted to measured formation enthalpies.", "The density takes Pu's mass number as 244.", "A label such as K1 counts that element's sites, in the structure's order.", "The formation energy is relative to bcc K, Pu's fitted energy, bcc Nb and O₂'s fitted energy.", "Our list of phases has no other structure of this formula, so none was compared.", "The moments on plutonium are the spins alone, without the orbital moment, which opposes the spin and is usually as large or larger. The real moments on plutonium, and their order, may be quite different, or they may vanish.", "Plutonium has no stable isotope, so this crystal is radioactive.", "Its gap is called direct or indirect in the zone of the magnetic cell, which is twice as large as the crystal's primitive cell and folds its bands.", "The formation energy isn't corrected for spin–orbit coupling.", "In our tests on NpO₂ and PuO₂, the gap in r²SCAN+U was 0.9 to 1.4 eV too narrow (against the measured gaps in McCleskey et al., J. Appl. Phys. 113, 013515, 2013).", "r²SCAN+U can choose the wrong magnetic order, or give one to a crystal that really has none."], "caution": "Some of these results are doubtful; see the notes after them.", "values": {"formation_energy_eV_per_atom": -2.814, "energy_above_hull_meV_per_atom": 31, "band_gap_eV": 1.73, "gap_is_direct": true, "least_direct_gap_eV": 1.73, "density_g_per_cm3": 5.61, "volume_Å3_per_atom": 13.63, "magnetic_order": "antiferromagnetic", "kind_of_order_is_decided_in_this_method": true, "net_moment_μB_per_formula_unit": 0.0, "band_gap_with_spin_orbit_eV": 1.77, "dimensions_of_bonding": 3, "is_polar": false, "nearest_neighbours_Å": {"Nb–O": 1.99, "Pu–O": 2.13, "K–O": 2.87}, "neighbours": {"K1": "12 O (6 at 2.87 and 6 at 2.89 Å) [KO₁₂ cuboctahedron]", "K2": "12 O (3 at 2.88, 6 at 2.89 and 3 at 2.93 Å) [KO₁₂ cuboctahedron]", "Pu": "6 O at 2.13 Å [PuO₆ octahedron]", "Nb": "6 O (3 at 1.99 and 3 at 2.01 Å) [NbO₆ octahedron]", "O1": "2 Nb at 2.01 Å (180° apart) and 4 K (2 at 2.88 and 2 at 2.89 Å)", "O2": "1 Nb at 1.99 Å, 1 Pu at 2.13 Å and 4 K (1 at 2.87, 2 at 2.89 and 1 at 2.93 Å)"}, "shortest_distances_of_other_pairs_Å": {"K–Nb": 3.47, "K–Pu": 3.54}, "lowest_mixture_of_other_formulas": [{"formula": "KNbO3", "space_group": "R3m", "share_of_atoms": 0.667, "formation_energy_eV_per_atom": -2.866, "structure_is_from": "the Materials Project"}, {"formula": "K2PuO4", "space_group": "I4/mmm", "share_of_atoms": 0.233, "formation_energy_eV_per_atom": -2.456, "structure_is_from": "the Materials Project"}, {"formula": "PuO2", "space_group": "Fm-3m", "share_of_atoms": 0.1, "formation_energy_eV_per_atom": -3.613, "structure_is_from": "the Materials Project"}], "energy_above_that_mixture_meV_per_atom": 31}, "structure": {"cell": {"a": 5.772, "c": 7.087}, "sites": [["K", "1a", 0, 0, 0], ["K", "2d", "1/3", "2/3", 0.3311], ["Pu", "1b", 0, 0, 0.5], ["Nb", "2d", "1/3", "2/3", 0.8412], ["O", "3e", 0.5, 0, 0], ["O", "6i", 0.1727, 0.8273, 0.6764]], "relaxed_in": "r²SCAN+U (U = 1 eV on Pu)", "before_relaxation": {"source": "a calculated one from the Alexandria database", "space_group": "P-3m1", "cell": {"a": 5.839, "c": 7.17}, "sites": [["K", "1a", 0, 0, 0], ["K", "2d", "1/3", "2/3", 0.3316], ["Pu", "1b", 0, 0, 0.5], ["Nb", "2d", "1/3", "2/3", 0.8404], ["O", "3e", 0.5, 0, 0], ["O", "6i", 0.1715, 0.8285, 0.6744]]}}, "notes_on_the_results": {"notes": ["Through its 6 O, Pu shares corners with 6 Nb. Through its 6 O, Nb shares corners with 3 Pu and 3 Nb (Nb–O–Nb 180°). That count leaves out K.", "Occupations of the f shells' natural orbitals, out of 1 for each spin, with U = 1 eV on Pu: Pu, majority 0.98 × 3, 0.30 × 2, 0.29, 0.00 and minority 0.21 × 2, 0.20, 0.08 × 3, 0.00. These 5f orbitals are found without spin–orbit coupling, which would mix them, so the real states are combinations of them.", "The electrons with a U may settle in several states, and this is the lowest that a search found in this cell."]}, "run_times": {"relaxation_and_ground_state": ["The learned potential PET-OMat, first guess at the structure, which DFT may not use (15 atoms): 9 s on 4 vCPUs (AMD EPYC).", "r²SCAN+U single point, 11 runs: from 8 s (15 atoms, 36 k-points, light settings) to 6.6 min (15 atoms, 4×4×4 k-mesh, spin-polarised) on 4 vCPUs, summing to 12 min.", "r²SCAN+U single point, 5 runs (spin-polarised): from 14 s (30 atoms, 24 k-points, light settings) to 2.4 min (30 atoms, 144 k-points) on 16 vCPUs (Intel Xeon), summing to 3.7 min.", "r²SCAN+U search for the lowest filling of the orbitals, 2 runs (spin-polarised, light settings): 27 s (30 atoms, 8 k-points) and 2.8 min (15 atoms, 18 k-points) on 4 vCPUs (Intel Xeon).", "r²SCAN+U relaxation (15 atoms, 4×4×4 k-mesh, spin-polarised, 7 steps): 55 s on 16 vCPUs (Intel Xeon).", "r²SCAN+U single point with band energies, 3 runs (30 atoms, spin-polarised): from 35 s (18 k-points, bands at 13 k-points) to 3.6 min (144 k-points, bands at 37 k-points) on 16 vCPUs (Intel Xeon), summing to 6.5 min.", "r²SCAN+U+SOC single point with band energies (30 atoms, 18 k-points, bands at 13 k-points): 4.1 min on 16 vCPUs (Intel Xeon).", "Together these used 5.1 vCPU-hours."]}}